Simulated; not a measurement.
{"material": "Ti", "structure_type": "hcp", "space_group": "P6_3/mmc (194)", "method": "Plane-wave PAW DFT, on a perfect, fully ordered crystal. r²SCAN, PBEsol and RPBE each relaxed it at 0 K within its space group, and searched its primitive cell for a lower electronic or magnetic state. Each keeps its own lattice. The main method is r²SCAN, whose lattice and moments any further method takes, with no such search. Spin–orbit coupling is left out unless it's named. The linearised Boltzmann equation was solved with harmonic phonons and their couplings from density-functional perturbation theory. It leaves out thermal expansion, anharmonicity, defects, and scattering by other electrons or by spins. A mean resistivity is that of the mean conductivity. A mean free path is the Fermi surface's ρλ over the resistivity, unless it's weighted by the current.", "lab_check": "This method passed its lab check on elemental metals. At room temperature the main method differed from the measured phonon-limited resistivities of 7 nonmagnetic cubic metals by 8% on average (6 too low), and gave no value for one hexagonal one. In the one magnet, whose scattering by spins it leaves out, it was 55% too low. It differed from less certain values for Ru by 13% on average (all too low).", "conventional_cell_by_method": {"r²SCAN": {"a_A": 2.9357, "c_A": 4.6383}, "PBEsol": {"a_A": 2.901, "c_A": 4.5903}, "RPBE": {"a_A": 2.9668, "c_A": 4.6966}}, "primitive_cell_in_r²SCAN": {"vectors_A": [[2.9357, 0.0, 0.0], [-1.4679, 2.5424, 0.0], [0.0, 0.0, 4.6383]], "fractional_sites": [["Ti", 0.3333, 0.6667, 0.25], ["Ti", 0.6667, 0.3333, 0.75]]}, "doubts": ["Some of these results are doubtful; see the notes after them."], "by_method": {"PBEsol": {"resistivity_uohm_cm": {"295 K": {"along a": 49.0, "along c": 47.0, "mean": 48.3}, "373 K": {"along a": 61.9, "along c": 59.7, "mean": 61.1}, "673 K": {"along a": 112.0, "along c": 108.0, "mean": 111.0}}, "at_295_K": {"mean_free_path_nm": {"along a": 2.48, "along c": 2.05}, "current_weighted_mean_free_path_nm": {"along a": 2.79, "along c": 2.57}}, "on_the_0_K_Fermi_surface": {"electron_phonon_coupling": 0.608, "transport_coupling": {"along a": 0.689, "along c": 0.732}, "log_mean_phonon_meV": 14.7, "squared_plasma_energy_eV2": {"along a": 15.3, "along c": 16.2}}}, "RPBE": {"resistivity_uohm_cm": {"295 K": {"along a": 45.0, "along c": 45.3, "mean": 45.1}, "373 K": {"along a": 58.4, "along c": 58.6, "mean": 58.5}, "673 K": {"along a": 111.0, "along c": 110.0, "mean": 111.0}}, "at_295_K": {"mean_free_path_nm": {"along a": 2.84, "along c": 2.29}, "current_weighted_mean_free_path_nm": {"along a": 3.12, "along c": 2.74}}, "on_the_0_K_Fermi_surface": {"electron_phonon_coupling": 0.501, "transport_coupling": {"along a": 0.543, "along c": 0.59}, "log_mean_phonon_meV": 17.0, "squared_plasma_energy_eV2": {"along a": 13.5, "along c": 14.3}}}, "r²SCAN": {"resistivity_uohm_cm": {"673 K": {"along a": 110.0, "along c": 106.0, "mean": 109.0}}}}, "no_result_at_295_K": {"r²SCAN": "Its harmonic phonons have imaginary modes, of up to 1.9i meV, beside which the resistivity has no converged value. With any such modes left out, the bulk's mean came to 46.7 µΩ cm at 295 K, which may be far off."}, "no_result_at_373_K": {"r²SCAN": "Its harmonic phonons have imaginary modes, of up to 0.62i meV, beside which the resistivity has no converged value. With any such modes left out, the bulk's mean came to 60.3 µΩ cm at 373 K, which may be far off."}, "mean_resistivity_at_295_K": {"range_across_methods_as_percent_of_their_mean": 6.9, "over_copper's_in_the_same_functional": {"PBEsol": 29.8, "RPBE": 24.2}}, "notes_on_the_results": {"doubts": ["Its lattice has imaginary harmonic phonons at 295 K in r²SCAN, of up to 1.9i meV. Whether the real crystal keeps this structure wasn't calculated.", "By 673 K its mean free path is as short as 0.98 nm, or a few atomic spacings, where the Boltzmann equation is unreliable."]}, "run_times": ["r²SCAN relaxation of the crystal, with a search for lower electronic states, in the DFT code (2 atoms): 23 s on 16 vCPUs (AMD EPYC).", "PBEsol relaxation of the crystal, with a search for lower electronic states, in the DFT code (2 atoms): 11 s on 32 vCPUs (AMD EPYC).", "RPBE relaxation of the crystal, with a search for lower electronic states, in the DFT code (2 atoms): 12 s on 32 vCPUs (AMD EPYC).", "r²SCAN phonons and phonon-limited resistivity, in the DFT code, 3 runs (2 atoms): 263 to 774 s each on 32 vCPUs (AMD EPYC).", "PBEsol phonons and phonon-limited resistivity, in the DFT code, 2 runs (2 atoms): 157 to 252 s each on 32 vCPUs (AMD EPYC).", "RPBE phonons and phonon-limited resistivity, in the DFT code, 2 runs (2 atoms): 93 to 98 s each on 32 vCPUs (AMD EPYC)."]}